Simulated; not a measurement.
{"formula": "BAs", "space_group": "F-43m", "property": "the optical frequencies, with the atoms that move in each", "method": {"name": "lattice dynamics at Γ, starting from the crystal as relaxed in optB86b-vdW", "program": "VASP 6.6.1", "run_in": "optB86b-vdW", "as_run": ["VASP calculated the vibrations at Γ from displacements in optB86b-vdW, for the relaxed crystal."], "in_general": "The harmonic frequencies at the zone centre of the primitive cell are calculated in the ground state's own method and magnetic order, for a metal or an insulator. They leave out the longitudinal shift, anharmonicity and the rest of the zone, so they can't show that a crystal is stable. Against 15 or more crystals' measurements, r²SCAN's and HSE06's highest frequency was typically 2 or 3% off, more if soft. Our DFT code gives the force constants, or VASP the forces on displaced atoms, from which our own scripts take them. The scripts impose the crystal's symmetry and the acoustic sum rule, and find the modes."}, "notes": ["VASP calculated the vibrations at Γ from displacements in optB86b-vdW, for the relaxed crystal."], "structure": {"cell": {"a": 4.794}, "sites": [["B", "4a", 0, 0, 0], ["As", "4c", 0.25, 0.25, 0.25]], "relaxed_in": "optB86b-vdW", "starting_structure": "a measured one from the Crystallography Open Database"}, "values": {"lowest_optical_vibration_at_Γ_in_cm⁻¹": 681, "highest_vibration_at_Γ_without_the_longitudinal_shift_in_cm⁻¹": 681}, "notes_on_the_results": {"notes": ["Optical vibrations at Γ in cm⁻¹: 681 (×3). Its kinetic energy is 87% B and 13% As. In a polar crystal these are the transverse frequencies.", "Each element's frequency in cm⁻¹, if one of its atoms moved in every primitive cell, all in step, with the other atoms held, as a root mean square over sites and directions: B 637 and As 242. That leaves out the forces between an atom and its own copies, the nearest 3.4 Å away, so an atom that moved alone could be far faster. The root mean square of all the frequencies at Γ, with the three acoustic ones as zero, is 482 cm⁻¹."]}, "run_times": {"this_calculation": ["VASP, optB86b-vdW forces in one displaced cell for Γ phonons, 2 runs (2 atoms, 7×7×7 k-mesh): 14 to 15 s each on 16 vCPUs (Intel Xeon)."]}}